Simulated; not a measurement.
{"material": "Ca(111) on C(001) (diamond structure)", "family": "metal films on covalent crystals", "design": {"metal": "Ca(111)", "substrate": "diamond(001)"}, "interface": "Ca(111) on C(001) (diamond structure)", "metal_structure": "fcc", "model": "A clean film on a clean face, at 0 K. It is strained to a common cell with at least six of its atoms to a layer, and never to a smaller one or a multiple of that, even where the two lattices match, so it usually meets the face at many different sites. The work of adhesion is the work to part them, or twice the metal's surface energy if that is less. The contact angle follows from it by the Young–Dupré equation.", "method": "r²SCAN+rVV10 with PAW at 450 eV, in the DFT code. The learned potential PET-MAD searched for the face's reconstruction and the film's placing, and DFT relaxed the lowest that it found, with the ceramic's lower half held and the film's outer layers rigid. There is no dipole correction. Each material's crystal and surface energy, and an insulator's band edges, were calculated once beforehand, and aren't among this design's timed runs.", "check_against_measurements": {"summary": "This method failed its check. The work of adhesion was compared with published wetting, mostly read at second hand. Nearly all is of liquid drops, whose works were divided by 0.78, the median ratio of the liquids' measured tensions to the calculated surface energies. On 27 pairs, changes were 0.65 J/m² off, where 0.45 was allowed and predicting none gives 0.61, and the values were 0.7 J/m² too high on average, perhaps because the measured faces were oxidised. Changes of metal on one crystal were 0.44 off, against 0.70, and changes of crystal 0.92, against 0.36. The angle was not scored, and the height and the barrier are unchecked. Only six of the listed crystals were compared, and no film of Sb, Bi or a compound.", "properties": {}}, "known_limit": "The work to part is the strained film's, while the metal's surface energy is the unstrained one. The contact angle, the cap on the work of adhesion and any interface energy therefore mix the two, and may be biased where the strain changes the film's area by over 5%, as it does in this cell. The size of that bias wasn't calculated.", "caution": "Some of these results are doubtful; see the notes after them.", "work_of_adhesion_J_per_m2": 1.12, "work_to_part_J_per_m2": 2.97, "work_to_part_before_sides_relax_J_per_m2": 4.83, "work_to_part_by_PET_MAD_J_per_m2": 2.43, "given_back_as_sides_relax_J_per_m2": {"film": 0.6, "ceramic": 1.26}, "contact_angle_degrees": 0, "metal_surface_energy_J_per_m2": 0.56, "ceramic_surface_energy_mean_of_both_faces_J_per_m2": 5.57, "first_layer_above_highest_ceramic_atom_angstrom": 1.63, "first_layer_to_nearest_ceramic_atom": {"Ca–C": {"least_angstrom": 2.26, "mean_angstrom": 2.36, "film_atoms": 6, "film_atoms_near_the_least": 6, "near_means_within_angstrom": 0.35}}, "in_the_top_angstrom_of_a_cell_of_the_bare_face": "4 C", "area_angstrom2": 76.0, "film_principal_strains": [0.0085, -0.0582], "angle_as_laid_between_film_shortest_in_plane_bond_and_face_shortest_repeat_degrees": 0.0, "k_mesh": [4, 3, 1], "electron_barrier_with_HSE06_edges_eV": 4.38, "ceramic_HSE06_gap_on_its_mesh_eV": 5.34, "barrier_range_over_the_middle_atoms_eV": 0.57, "barrier_definition": "The bulk's HSE06 conduction edge, lined up on the electrostatic potential at the slab's middle atoms, less the slab's r²SCAN+rVV10 Fermi level. The range is the span of those atoms' line-ups. That span is between single sites of a thin, relaxed slab, and isn't the mean's error. In 173 test designs the innermost atoms alone moved the mean by at most about 0.25 eV.", "bulk_HSE06_and_r2SCAN_edges_seconds_on_16_CPUs": 7, "structure_relaxed_by_PET_MAD": {"cell_angstrom": [[0.0, 7.548, 0.0], [-10.064, -2.516, 0.0], [0.0, 0.0, 30.479]], "elements": ["C", "C", "C", "C", "C", "C", "C", "C", "C", "C", "C", "C", "C", "C", "C", "C", "C", "C", "C", "C", "C", "C", "C", "C", "C", "C", "C", "C", "C", "C", "C", "C", "C", "C", "C", "C", "C", "C", "C", "C", "C", "C", "C", "C", "C", "C", "C", "C", "C", "C", "C", "C", "C", "C", "C", "C", "C", "C", "C", "C", "C", "C", "C", "C", "C", "C", "C", "C", "C", "C", "C", "C", "C", "C", "C", "C", "C", "C", "C", "C", "C", "C", "C", "C", "C", "C", "C", "C", "C", "C", "C", "C", "C", "C", "C", "C", "C", "C", "C", "C", "C", "C", "C", "C", "C", "C", "C", "C", "C", "C", "C", "C", "C", "C", "C", "C", "C", "C", "C", "C", "Ca", "Ca", "Ca", "Ca", "Ca", "Ca", "Ca", "Ca", "Ca", "Ca", "Ca", "Ca", "Ca", "Ca", "Ca", "Ca", "Ca", "Ca", "Ca", "Ca", "Ca", "Ca", "Ca", "Ca"], "positions_angstrom": [[-4.344, 1.26, 5.5], [-4.344, 3.776, 5.5], [-4.344, 6.292, 5.5], [-9.376, -1.256, 5.5], [-9.376, 1.26, 5.5], [-9.376, 3.776, 5.5], [-0.688, 1.26, 5.5], [-0.688, 3.776, 5.5], [-0.688, 6.292, 5.5], [-5.72, -1.256, 5.5], [-5.72, 1.26, 5.5], [-5.72, 3.776, 5.5], [-3.866, 0.002, 6.179], [-3.866, 2.517, 6.179], [-3.866, 5.033, 6.179], [-8.898, 5.033, 6.179], [-8.898, 0.002, 6.179], [-8.898, 2.517, 6.179], [-1.166, 0.002, 6.179], [-1.166, 2.518, 6.179], [-1.166, 5.034, 6.179], [-6.198, 5.034, 6.179], [-6.198, 0.002, 6.179], [-6.198, 2.518, 6.179], [-5.032, 0.001, 7.237], [-5.032, 2.517, 7.237], [-5.032, 5.033, 7.237], [-0.0, 0.001, 7.237], [-0.0, 2.517, 7.237], [-0.0, 5.033, 7.237], [-2.516, 0.001, 6.983], [-2.516, 2.517, 6.983], [-2.516, 5.033, 6.983], [-7.548, 5.033, 6.983], [-7.548, 0.001, 6.983], [-7.548, 2.517, 6.983], [-2.516, 1.259, 7.928], [-2.516, 3.775, 7.928], [-2.516, 6.291, 7.928], [-7.548, -1.257, 7.928], [-7.548, 1.259, 7.928], [-7.548, 3.775, 7.928], [-5.032, 1.259, 8.072], [-5.032, 3.775, 8.072], [-5.032, -1.257, 8.072], [-0.0, 1.259, 8.072], [-0.0, 3.775, 8.072], [-0.0, 6.291, 8.072], [-3.774, 1.258, 8.896], [-3.774, 3.774, 8.896], [-3.774, 6.29, 8.896], [-8.806, -1.258, 8.896], [-8.806, 1.258, 8.896], [-8.806, 3.774, 8.896], [-1.258, 1.258, 8.896], [-1.258, 3.774, 8.896], [-1.258, 6.29, 8.896], [-6.29, -1.258, 8.896], [-6.29, 1.258, 8.896], [-6.29, 3.774, 8.896], [-3.753, -0.0, 9.789], [-3.753, 2.516, 9.786], [-3.755, 5.034, 9.788], [-8.783, 5.033, 9.785], [-8.782, -0.0, 9.784], [-8.782, 2.514, 9.784], [-1.282, -0.001, 9.782], [-1.282, 2.516, 9.78], [-1.281, 5.032, 9.781], [-6.313, 5.034, 9.788], [-6.311, 0.0, 9.79], [-6.312, 2.515, 9.787], [-5.032, 0.003, 10.632], [-5.034, 2.516, 10.625], [-5.036, 5.036, 10.627], [-0.002, -0.001, 10.613], [-0.001, 2.515, 10.61], [0.001, 5.029, 10.612], [-2.516, -0.001, 10.736], [-2.516, 2.515, 10.731], [-2.516, 5.035, 10.732], [-7.549, 5.035, 10.741], [-7.548, -0.002, 10.742], [-7.549, 2.514, 10.738], [-2.517, 1.256, 11.663], [-2.514, 3.78, 11.647], [-2.514, 6.289, 11.67], [-7.553, -1.255, 11.682], [-7.548, 1.255, 11.67], [-7.55, 3.775, 11.663], [-5.034, -1.251, 11.479], [-5.03, 1.264, 11.479], [-5.036, 3.774, 11.464], [0.002, 6.282, 11.442], [-0.004, 1.262, 11.446], [0.001, 3.769, 11.452], [-3.861, 1.265, 12.493], [-3.874, 3.78, 12.465], [-3.866, 6.294, 12.492], [-8.93, -1.254, 12.469], [-8.922, 1.249, 12.477], [-8.918, 3.764, 12.461], [-1.178, 1.261, 12.461], [-1.155, 3.771, 12.458], [-1.161, 6.283, 12.473], [-6.188, -1.258, 12.502], [-6.184, 1.265, 12.498], [-6.188, 3.775, 12.495], [-4.206, 0.007, 13.309], [-4.167, 2.546, 13.287], [-4.192, 5.02, 13.29], [-9.325, 5.029, 13.246], [-9.308, -0.017, 13.291], [-9.272, 2.512, 13.287], [-0.773, -0.011, 13.208], [-0.841, 2.518, 13.277], [-0.76, 5.034, 13.259], [-5.852, 5.024, 13.306], [-5.825, 0.012, 13.332], [-5.868, 2.519, 13.333], [-4.962, 6.103, 15.225], [-4.56, 9.088, 15.298], [-7.724, 8.475, 14.778], [-0.38, 8.737, 15.265], [-7.616, 11.541, 14.775], [-2.339, 11.552, 14.767], [-2.485, 6.358, 18.417], [-2.45, 10.078, 18.619], [-5.888, 7.931, 18.675], [-9.09, 5.851, 18.646], [-5.821, 11.67, 18.541], [-9.231, 9.62, 18.328], [-0.338, 6.608, 21.775], [-0.338, 10.382, 21.775], [-3.693, 8.285, 21.775], [-7.047, 6.188, 21.775], [-3.693, 12.059, 21.775], [-7.047, 9.962, 21.775], [-4.811, 6.328, 24.979], [-4.811, 10.102, 24.979], [-8.166, 8.005, 24.979], [-1.456, 8.425, 24.979], [-8.166, 11.779, 24.979], [-1.456, 12.199, 24.979]]}, "structure_relaxed_by_DFT": {"cell_angstrom": [[0.0, 7.548, 0.0], [-10.064, -2.516, 0.0], [0.0, 0.0, 30.479]], "elements": ["C", "C", "C", "C", "C", "C", "C", "C", "C", "C", "C", "C", "C", "C", "C", "C", "C", "C", "C", "C", "C", "C", "C", "C", "C", "C", "C", "C", "C", "C", "C", "C", "C", "C", "C", "C", "C", "C", "C", "C", "C", "C", "C", "C", "C", "C", "C", "C", "C", "C", "C", "C", "C", "C", "C", "C", "C", "C", "C", "C", "C", "C", "C", "C", "C", "C", "C", "C", "C", "C", "C", "C", "C", "C", "C", "C", "C", "C", "C", "C", "C", "C", "C", "C", "C", "C", "C", "C", "C", "C", "C", "C", "C", "C", "C", "C", "C", "C", "C", "C", "C", "C", "C", "C", "C", "C", "C", "C", "C", "C", "C", "C", "C", "C", "C", "C", "C", "C", "C", "C", "Ca", "Ca", "Ca", "Ca", "Ca", "Ca", "Ca", "Ca", "Ca", "Ca", "Ca", "Ca", "Ca", "Ca", "Ca", "Ca", "Ca", "Ca", "Ca", "Ca", "Ca", "Ca", "Ca", "Ca"], "positions_angstrom": [[-4.344, 1.26, 5.5], [-4.344, 3.776, 5.5], [-4.344, 6.292, 5.5], [-9.376, -1.256, 5.5], [-9.376, 1.26, 5.5], [-9.376, 3.776, 5.5], [-0.688, 1.26, 5.5], [-0.688, 3.776, 5.5], [-0.688, 6.292, 5.5], [-5.72, -1.256, 5.5], [-5.72, 1.26, 5.5], [-5.72, 3.776, 5.5], [-3.866, 0.002, 6.179], [-3.866, 2.517, 6.179], [-3.866, 5.033, 6.179], [-8.898, 5.033, 6.179], [-8.898, 0.002, 6.179], [-8.898, 2.517, 6.179], [-1.166, 0.002, 6.179], [-1.166, 2.518, 6.179], [-1.166, 5.034, 6.179], [-6.198, 5.034, 6.179], [-6.198, 0.002, 6.179], [-6.198, 2.518, 6.179], [-5.032, 0.001, 7.237], [-5.032, 2.517, 7.237], [-5.032, 5.033, 7.237], [-0.0, 0.001, 7.237], [-0.0, 2.517, 7.237], [-0.0, 5.033, 7.237], [-2.516, 0.001, 6.983], [-2.516, 2.517, 6.983], [-2.516, 5.033, 6.983], [-7.548, 5.033, 6.983], [-7.548, 0.001, 6.983], [-7.548, 2.517, 6.983], [-2.516, 1.259, 7.928], [-2.516, 3.775, 7.928], [-2.516, 6.291, 7.928], [-7.548, -1.257, 7.928], [-7.548, 1.259, 7.928], [-7.548, 3.775, 7.928], [-5.032, 1.259, 8.072], [-5.032, 3.775, 8.072], [-5.032, -1.257, 8.072], [-0.0, 1.259, 8.072], [-0.0, 3.775, 8.072], [-0.0, 6.291, 8.072], [-3.774, 1.258, 8.896], [-3.774, 3.774, 8.896], [-3.774, 6.29, 8.896], [-8.806, -1.258, 8.896], [-8.806, 1.258, 8.896], [-8.806, 3.774, 8.896], [-1.258, 1.258, 8.896], [-1.258, 3.774, 8.896], [-1.258, 6.29, 8.896], [-6.29, -1.258, 8.896], [-6.29, 1.258, 8.896], [-6.29, 3.774, 8.896], [-3.753, 0.001, 9.788], [-3.753, 2.516, 9.785], [-3.754, 5.034, 9.786], [-8.778, 5.032, 9.782], [-8.778, -0.001, 9.782], [-8.777, 2.515, 9.78], [-1.285, -0.001, 9.78], [-1.284, 2.516, 9.778], [-1.284, 5.032, 9.779], [-6.312, 5.034, 9.788], [-6.311, 0.001, 9.791], [-6.312, 2.515, 9.788], [-5.03, 0.004, 10.634], [-5.032, 2.517, 10.628], [-5.034, 5.038, 10.629], [-0.001, -0.001, 10.608], [-0.002, 2.513, 10.606], [0.002, 5.026, 10.607], [-2.518, -0.0, 10.735], [-2.518, 2.515, 10.729], [-2.518, 5.036, 10.73], [-7.545, 5.035, 10.742], [-7.545, -0.002, 10.742], [-7.545, 2.514, 10.74], [-2.522, 1.258, 11.66], [-2.516, 3.779, 11.643], [-2.52, 6.29, 11.666], [-7.546, -1.255, 11.681], [-7.544, 1.252, 11.671], [-7.544, 3.774, 11.664], [-5.033, -1.25, 11.484], [-5.032, 1.265, 11.487], [-5.036, 3.776, 11.472], [0.01, 6.282, 11.437], [0.007, 1.26, 11.444], [0.009, 3.764, 11.446], [-3.85, 1.271, 12.492], [-3.863, 3.784, 12.458], [-3.854, 6.298, 12.487], [-8.909, -1.257, 12.471], [-8.906, 1.242, 12.469], [-8.901, 3.767, 12.461], [-1.191, 1.259, 12.458], [-1.162, 3.767, 12.446], [-1.179, 6.284, 12.473], [-6.193, -1.255, 12.499], [-6.19, 1.266, 12.494], [-6.192, 3.773, 12.487], [-4.197, 0.011, 13.29], [-4.158, 2.553, 13.281], [-4.184, 5.029, 13.286], [-9.31, 5.031, 13.238], [-9.304, -0.023, 13.285], [-9.282, 2.506, 13.249], [-0.755, -0.012, 13.141], [-0.82, 2.515, 13.243], [-0.729, 5.034, 13.203], [-5.855, 5.03, 13.304], [-5.832, 0.008, 13.332], [-5.886, 2.522, 13.336], [-4.958, 6.098, 15.216], [-4.572, 9.109, 15.272], [-7.718, 8.442, 14.75], [-0.483, 8.688, 15.198], [-7.6, 11.572, 14.698], [-2.354, 11.574, 14.67], [-2.489, 6.354, 18.392], [-2.447, 10.077, 18.553], [-5.89, 7.92, 18.642], [-9.087, 5.87, 18.608], [-5.807, 11.648, 18.479], [-9.223, 9.646, 18.308], [-0.331, 6.596, 21.756], [-0.331, 10.37, 21.756], [-3.685, 8.273, 21.756], [-7.04, 6.177, 21.756], [-3.685, 12.047, 21.756], [-7.04, 9.95, 21.756], [-4.804, 6.316, 24.96], [-4.804, 10.09, 24.96], [-8.158, 7.994, 24.96], [-1.449, 8.413, 24.96], [-8.158, 11.768, 24.96], [-1.449, 12.187, 24.96]]}, "work_of_adhesion_is_capped": "The calculated work to part is larger than the metal's own work of cohesion, so the work of adhesion is the latter. The work to part is the interface's, and a margin of under about 0.1 J/m² doesn't settle which would break first.", "notes_on_the_results": {"warnings": ["The first layer's atoms have moved sideways against one another by 0.8 Å in rms, so that layer has turned or rearranged under the rest of the film, and the results are for that structure. In PET-MAD this placing takes 2.43 J/m² to part, against a median of 2.41 for all 16."]}, "run_times": ["search of a film's placings with PET-MAD (144 atoms): 137 s on 16 vCPUs (AMD EPYC).", "r²SCAN+rVV10 relaxation of a slab, 5 runs (24 to 144 atoms): 39 to 665 s each on 16 vCPUs (AMD EPYC, Intel Xeon).", "r²SCAN+rVV10 levels of a slab (144 atoms): 82 s on 16 vCPUs (AMD EPYC)."]}